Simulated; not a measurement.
{"formula": "Sc2AgGa9", "space_group": "P4/mmm", "property": "plasma frequency and Fermi velocity", "method": {"name": "r²SCAN", "program": "The DFT code and BoltzTraP2 26.3.1", "known_error": "In our tests on 28 metals, its plasma frequencies missed the measured ones by 13% in the median and were mostly too high, most of all in the magnets Fe and FeSn, at 1.7 and 2.6 times the measured."}, "notes": ["BoltzTraP2 interpolated the bands from 1656 irreducible k-points. The sums over the Fermi surface are at 300 K, without spin–orbit coupling. The plasma frequency is Drude's, unscreened. All electrons are taken to have one mean free path λ, which isn't calculated. Correlations that make electrons heavier are left out."], "values": {"plasma_frequency_eV": 5.57, "rms_fermi_velocity_1e5_m_per_s": 7.46, "resistivity_times_mean_free_path_1e-16_ohm_m2": 12.7, "lowest_plasma_frequency_eV": 5.08, "highest_plasma_frequency_eV": 5.8, "resistivity_times_mean_free_path_along_best_axis_1e-16_ohm_m2": 12.1, "resistivity_times_mean_free_path_along_worst_axis_1e-16_ohm_m2": 14.3}, "structure": {"cell": {"a": 4.088, "c": 12.3}, "sites": [["Sc", "2g", 0, 0, 0.3334], ["Ag", "1a", 0, 0, 0], ["Ga", "1c", 0.5, 0.5, 0], ["Ga", "2e", 0, 0.5, 0.5], ["Ga", "2h", 0.5, 0.5, 0.3403], ["Ga", "4i", 0, 0.5, 0.1625]], "relaxed_in": "r²SCAN", "starting_structure": "a calculated one from the Alexandria database"}, "ground_state": {"method": "r²SCAN", "program": "dft", "energy_above_hull_meV_per_atom": 76, "magnetic_order": "none"}, "notes_on_the_results": {"notes": ["The plasma frequency is 5.80 eV in the ab plane and 5.08 along c, with a root mean square of 5.57. On their own k-mesh, these sums have 0.37 states per eV and atom at the Fermi level.", "The resistivity times λ is 12.1 × 10⁻¹⁶ Ω m² in the ab plane and 14.3 along c, with a harmonic mean of 12.7."]}, "run_times": {"this_property": ["r²SCAN single point with band energies (12 atoms, 256 k-points, bands at 50 k-points): 18 s on 4 vCPUs (AMD EPYC).", "r²SCAN single point with band energies, 8 runs (12 atoms, 256 k-points): from 11 s (bands at 112 k-points) to 54 s (bands at 1,656 k-points) on 16 vCPUs (AMD EPYC), summing to 3.0 min.", "BoltzTraP2, band interpolation and Boltzmann transport, 5 runs (12 atoms, 7 bands): from 9 s (50 irreducible k-points) to 23 s (1,656 irreducible k-points) on 4 vCPUs (Intel Xeon), summing to 64 s.", "Together these used 54 vCPU-minutes."]}}